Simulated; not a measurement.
{"formula": "CuAu", "space_group": "P4/mmm", "property": "vacancy", "of": {"defect": "Cu vacancy", "charge": 0}, "method": {"name": "r²SCAN supercell, relaxed in a fixed cell", "program": "dft", "known_error": "In 25 pure metals the vacancy's energy was 0.3 eV from the measured one on average and up to 1.1 eV off; no alloy or metallic compound was checked, and of magnetic compounds only two oxides, whose O vacancies were 0.3 and 0.9 eV too high."}, "notes": ["It is in a supercell of 50 atoms that repeats every 9.3 Å.", "In the compound the chemical potential of Cu is at most its element's, and wherever it is lower, the vacancy costs less by as much.", "The values leave out spin–orbit coupling."], "values": {"formation_energy_with_its_atom_put_in_its_element_eV": 0.49, "the_same_with_no_atom_moved_eV": 0.55, "element_as": "fcc Cu (space group Fm-3m)", "change_of_net_moment_muB": 0.0}, "structure": {"cell": {"a": 2.864, "c": 3.543}, "sites": [["Cu", "1a", 0, 0, 0], ["Au", "1d", 0.5, 0.5, 0.5]], "relaxed_in": "r²SCAN", "starting_structure": "a measured one from the Crystallography Open Database"}, "ground_state": {"method": "r²SCAN", "program": "dft", "energy_above_hull_meV_per_atom": 0, "magnetic_order": "none"}, "notes_on_the_results": {"notes": ["Relaxing moves the nearest atoms: 8 Au by 0.06 Å inwards on average; 4 Cu by 0.04 Å outwards on average.", "A learned potential (PET-OMat) gave DFT its first guess, and found no other low minimum by pushing the atoms around this vacancy."]}, "run_times": {"this_property": ["The learned potential PET-OMat, relaxations of a supercell with a vacancy (49 atoms, 1 defect position): 21 s on 16 vCPUs (Intel Xeon).", "r²SCAN relaxation in a fixed cell, 2 runs (3×3×3 k-mesh, 3 steps): 2.1 min (50 atoms) and 5.8 min (49 atoms) on 16 vCPUs (AMD EPYC).", "r²SCAN single point, 3 runs (49 atoms, 3×3×3 k-mesh): from 39 s to 4.9 min (spin-polarised) on 16 vCPUs (AMD EPYC), summing to 8.2 min.", "r²SCAN single point, 2 runs (2 atoms): 14 s (675 k-points) and 86 s (5,400 k-points) on 4 vCPUs (AMD EPYC).", "r²SCAN single point (49 atoms, 216 k-points): 3.1 min on 32 vCPUs (AMD EPYC).", "Together these used 6.2 vCPU-hours.", "Its runs, timed or not, include those on the perfect crystal, but not any shared ones behind its element's energy."]}}